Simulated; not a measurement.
{"formula": "Mn2PdPt", "space_group": "I4/mmm", "property": "altermagnetism and spin splitting", "method": {"name": "r²SCAN", "program": "dft", "known_error": "Its classing of a given order agreed with a second analysis for all 137 antiferromagnets in our tests, so it is as sure as the calculated order and structure."}, "notes": ["In the calculated order, spins are opposed in all of the Mn–Mn pairs at 2.85 Å and in none at 3.62 Å. The real crystal's pattern can be another.", "The values leave out spin–orbit coupling.", "The remaining notes are on the crystal's structure and ground state.", "r²SCAN can give a metal moments that are too large, or that the real one lacks, and can choose the wrong order.", "r²SCAN's large moments on Mn made several metals' volumes over 5% too large in our tests."], "caution": "The crystal's structure or ground state is in some doubt; see the notes after the results.", "structure": {"cell": {"a": 4.026, "c": 7.25}, "sites": [["Mn", "4d", 0, 0.5, 0.25], ["Pd", "2a", 0, 0, 0], ["Pt", "2b", 0, 0, 0.5]], "relaxed_in": "r²SCAN", "starting_structure": "a calculated one from the Materials Project"}, "values": {"is_altermagnet": false, "largest_spin_moment_within_a_sphere_μB": 4.08}, "measured": ["Measured on Mn2PdPt (alloy, P4/mmm): ordered moment 4.09 μB (for Mn, 296 K, neutron powder diffraction)."], "ground_state": {"method": "r²SCAN", "program": "dft", "energy_above_hull_meV_per_atom": 0, "magnetic_order": "antiferromagnetic"}, "notes_on_the_results": {"notes": ["It isn't an altermagnet, since a translation takes one spin's atoms to the other's, which makes the two spins' bands the same at every k-point. None of the orders that were searched is one.", "The remaining notes are on the crystal's structure and ground state.", "The crystal's relaxation began in space group Fm-3m with 4 atoms in the primitive cell, and didn't keep that symmetry.", "Against the structure on which the magnetic orders were first compared, the lowest one's relaxation strains the crystal by up to 15.3%."]}}